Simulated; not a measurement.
{"title": "PH₃(g) → PH₂* + H*, at the two atoms of the upper terrace's last dimer (bare Si and bare Si) on otherwise H-covered Si(001)-2×1 with rebonded SB steps", "sort": "dissociative adsorption", "process": "epitaxy on Si from the vapour, or its doping, pretreatment or contamination", "equation": "PH₃(g) → PH₂* + H*", "surface": "H-covered Si(001)-2×1 with rebonded SB steps: a strip of the top layer, three dimers long, that repeats every eight surface spacings. The steps cross its dimer rows, and the lower terrace's first atoms are bonded to their edges. Each dangling bond bears H, except at the reacting site. The site is the two atoms of the upper terrace's last dimer (Si and Si), which are bare. What it costs to uncover a site isn't counted. In the equation, * marks a group on the surface.", "molecules": ["phosphine"], "series": [{"series": "dissociative adsorption, as the site changes (reaction: PH₃(g) → PH₂* + H*; crystal: Si; face: (001)-2×1 with rebonded SB steps; cover of the other sites: H)", "what_changes": "the site", "here": "at the two atoms of the upper terrace's last dimer (bare Si and bare Si)"}, {"series": "dissociative adsorption, as the reaction changes (crystal: Si; face: (001)-2×1 with rebonded SB steps; cover of the other sites: H; at the two atoms of the upper terrace's last dimer (bare Si and bare Si))", "what_changes": "the reaction", "here": "PH₃(g) → PH₂* + H*"}, {"series": "dissociative adsorption, as the cover of the other sites changes (reaction: PH₃(g) → PH₂* + H*; crystal: Si; face: (001)-2×1 with rebonded SB steps; at the two atoms of the upper terrace's last dimer (bare Si and bare Si))", "what_changes": "the cover of the other sites", "here": "H"}], "method": {"slab": "The slab has 7 atomic layers, and was built at the bulk's r²SCAN+rVV10 lattice constants. Its lowest two layers are held, as is the underside's ending of H. The top's reconstruction and cover were chosen, and weren't tested against others. For this record DFT relaxed all but the 128 held atoms of the slab's 294 (Si₂₀₄H₉₀), in a periodic cell of 15.37 by 30.75 Å at 90° (4.73 nm²) that is 25 Å high.", "dft": "Plane-wave PAW DFT in our DFT code, with a cutoff of 510 eV (around which the plane waves fade out), the single k-point (0.25, 0.25), Gaussian smearing of 0.02 eV and a dipole correction. Each gas is one molecule in a box, at the same cutoff. Structures were converged on r²SCAN+rVV10's own forces, to 0.03 eV/Å unless a doubt says otherwise, by our optimiser, in which a learned potential only chooses the next point. Each energy is then a single point with a search for lower electronic states, magnetic ones included. The values in HSE06-D3(BJ), rev-vdW-DF2 and RPBE are such single points on r²SCAN+rVV10's structures, and not those methods' own minima or saddles. RPBE has no dispersion term, so can put a state that dispersion binds, as it does a large adsorbed molecule, far too high.", "search": "Paths were searched with the potential PET-MAD (PET-MAD-S 1.6, learned from r²SCAN without spin), with D3(BJ) added. From 2 choices of reacting atoms it relaxed 106 poses with the bonds half made, tried to climb from 12 of them to saddles, and drove the bonds from 10 other starts, and found 17 paths, repeats included. 3 of the lowest paths were then tried in DFT. The record gives one that runs downhill from the gas if there is one, and otherwise the lowest, preferring those without side reactions. Each saddle has a negative curvature in DFT, and was followed down on both sides. A lower path, or another reaction altogether, may exist. Any barrier between the gas and the path's start wasn't searched for in DFT.", "clusters": "A value “on a cluster” is the slab's in HSE06-D3(BJ), plus the named method's less HSE06-D3(BJ)'s on H15PSi9, which is cut from each structure around the reacting atoms, with H on its 12 cut bonds. A gas is its own cluster. Those runs are our DFT code's, all-electron and scalar-relativistic, with the functionals in x2c-TZVPPall with added diffuse functions, and with no counterpoise correction. CCSD(T) is on restricted Hartree–Fock orbitals, with a frozen core and frozen natural orbitals, in x2c-TZVPPall, and MP2 adds the step to x2c-QZVPPall with diffuse functions, without extrapolating. Whatever the cluster leaves out, such as most of a molecule's binding by dispersion, stays the hybrid's. As a test of the cut, the change from r²SCAN+rVV10 to HSE06-D3(BJ) in the barrier differs by 0.01 eV between cluster and slab, or 3% of that value.", "zero_point_terms": "They are harmonic, from the vibrations of 10 atoms at and around the reacting bonds, with all the others held. Each is for r²SCAN+rVV10's own states, and needn't suit a method whose value is between others."}, "known_errors": ["This sort of step missed our check against measurements. Against 3 measured activation energies of hydrides' and HCl's sticking on Si(001) and Ge(001), with zero-point terms added and the lowest of our mechanisms for each, r²SCAN+rVV10 was off by 0.33 eV on average (98% of their mean size), and too low in each. On the same structures the error was 0.26 eV (77%) in HSE06-D3(BJ), 0.21 eV (62%) in rev-vdW-DF2, 0.19 eV (57%) in RPBE. An apparent activation energy of sticking is only a rough measure of the saddle's energy from the gas.", "In 94 random steps of this kind, a second search with two to four times the tries found a path more than 0.1 eV lower, or one with no barrier, in 6, where barriers averaged 1.0 eV. Six slower ones hadn't ended, and neither search can find a mechanism that wasn't among its routes.", "On our structures, mostly of non-metals, VASP's single points repeated 133 of r²SCAN+rVV10's barriers to 0.008 eV on average (1% of their mean size), and 159 reaction energies to 0.012 eV (1%). A finer k-mesh moved such values by under 0.01 eV on average (under 1%), and by 0.17 eV at most.", "Energies are electronic ones, extrapolated to no smearing, with no zero-point, thermal or entropy terms and no spin–orbit coupling. They hold for this slab and coverage, and the slab's size wasn't varied for this case."], "reacting_bonds": {"site_and_mechanism": "PH₂ goes to a surface Si atom and H to the other", "bonds_to_form": ["P295–Si4", "H296–Si3"], "bonds_to_break": ["P295–H296"]}, "outcome": "One saddle was found on the path.", "values": [{"quantity": "barrier", "definition": "The energy of the saddle less that of the path's start.", "eV": {"r²SCAN+rVV10": 0.55, "CCSD(T) on a cluster": 0.71, "HSE06-D3(BJ)": 0.58, "rev-vdW-DF2": 0.53, "RPBE": 0.52, "ωB97M-V on a cluster": 0.78}, "agreement": "The slab's 3 methods with dispersion span 0.05 eV, or 9% of r²SCAN+rVV10's value.", "zero_point_term_to_add_eV": {"r²SCAN+rVV10": -0.1}}, {"quantity": "saddle's energy from the gas", "definition": "The energy of the saddle less that of the reactants apart. It's negative where the saddle lies below the gas's level.", "eV": {"r²SCAN+rVV10": -0.38, "CCSD(T) on a cluster": -0.08, "HSE06-D3(BJ)": -0.45, "rev-vdW-DF2": -0.31, "RPBE": 0.0, "ωB97M-V on a cluster": -0.16}, "agreement": "The slab's 3 methods with dispersion agree on the sign, and span 0.14 eV, or 37% of r²SCAN+rVV10's value.", "zero_point_term_to_add_eV": {"r²SCAN+rVV10": 0.0}}, {"quantity": "reverse barrier", "definition": "The energy of the saddle less that of the path's end.", "eV": {"r²SCAN+rVV10": 1.97, "CCSD(T) on a cluster": 2.19, "HSE06-D3(BJ)": 1.95, "rev-vdW-DF2": 1.85, "RPBE": 1.87, "ωB97M-V on a cluster": 2.29}, "agreement": "The slab's 3 methods with dispersion span 0.12 eV, or 6% of r²SCAN+rVV10's value.", "zero_point_term_to_add_eV": {"r²SCAN+rVV10": -0.05}}, {"quantity": "adsorption energy", "definition": "The energy of the path's start less that of the reactants apart. It's negative where the gas binds. In that state Si4–P295 formed already, though none of the step's bonds has parted. Only places near the reacting sites were searched.", "eV": {"r²SCAN+rVV10": -0.92, "CCSD(T) on a cluster": -0.79, "HSE06-D3(BJ)": -1.03, "rev-vdW-DF2": -0.84, "RPBE": -0.53, "ωB97M-V on a cluster": -0.94}, "agreement": "The slab's 3 methods with dispersion agree on the sign, and span 0.19 eV, or 21% of r²SCAN+rVV10's value. RPBE, without dispersion, has the same sign as r²SCAN+rVV10.", "zero_point_term_to_add_eV": {"r²SCAN+rVV10": 0.1}}, {"quantity": "reaction energy", "definition": "The energy of the path's end less that of the reactants apart. It's negative where the step releases energy. The product is the minimum in which this path ends, and may not be the lowest.", "eV": {"r²SCAN+rVV10": -2.35, "CCSD(T) on a cluster": -2.27, "HSE06-D3(BJ)": -2.4, "rev-vdW-DF2": -2.16, "RPBE": -1.88, "ωB97M-V on a cluster": -2.44}, "agreement": "The slab's 3 methods with dispersion agree on the sign, and span 0.24 eV, or 10% of r²SCAN+rVV10's value. RPBE, without dispersion, has the same sign as r²SCAN+rVV10.", "zero_point_term_to_add_eV": {"r²SCAN+rVV10": 0.05}}], "rate_constants": {"about": "log₁₀ of rates in s⁻¹ over one saddle at one site, by harmonic transition-state theory. Each takes its method's energies, and r²SCAN+rVV10's quantum vibrations of the atoms that the zero-point terms cover, with those under 50 cm⁻¹ raised to that. The spread is that of the methods with dispersion. It isn't the whole error, since tunnelling, other paths, anharmonic motion and the other atoms' entropy are left out. None is given where a barrier is too low for the theory, or from a molecule that the method binds by under 3kT. They haven't been checked against measurements, and aren't rates of growth or etching.", "tables": [{"of": "From the gas over the saddle. It's for a free site and an ideal gas at 1 Torr, and holds while adsorbed molecules mostly desorb again. None is given where they would mostly fill the site.", "rates": [{"celsius": 400, "log10_per_second": {"r²SCAN+rVV10": 4.7, "CCSD(T) on a cluster": 2.5, "HSE06-D3(BJ)": null, "rev-vdW-DF2": 4.2, "RPBE": 1.9, "ωB97M-V on a cluster": 3.0}}, {"celsius": 600, "log10_per_second": {"r²SCAN+rVV10": 4.2, "CCSD(T) on a cluster": 2.5, "HSE06-D3(BJ)": 4.6, "rev-vdW-DF2": 3.8, "RPBE": 2.0, "ωB97M-V on a cluster": 2.9}, "spread_in_decades": 2.1}, {"celsius": 800, "log10_per_second": {"r²SCAN+rVV10": 3.9, "CCSD(T) on a cluster": 2.5, "HSE06-D3(BJ)": 4.2, "rev-vdW-DF2": 3.6, "RPBE": 2.1, "ωB97M-V on a cluster": 2.9}, "spread_in_decades": 1.7}, {"celsius": 1000, "log10_per_second": {"r²SCAN+rVV10": 3.7, "CCSD(T) on a cluster": 2.6, "HSE06-D3(BJ)": 4.0, "rev-vdW-DF2": 3.5, "RPBE": 2.3, "ωB97M-V on a cluster": 2.9}, "spread_in_decades": 1.4}]}, {"of": "From the path's start over the saddle. The molecule can desorb instead, so this doesn't rank gases by how readily they react.", "rates": [{"celsius": 400, "log10_per_second": {"r²SCAN+rVV10": 9.0, "CCSD(T) on a cluster": 7.8, "HSE06-D3(BJ)": 8.8, "rev-vdW-DF2": 9.1, "RPBE": 9.2, "ωB97M-V on a cluster": 7.3}, "spread_in_decades": 1.8}, {"celsius": 600, "log10_per_second": {"r²SCAN+rVV10": 9.9, "CCSD(T) on a cluster": 8.9, "HSE06-D3(BJ)": 9.6, "rev-vdW-DF2": 9.9, "RPBE": 10.0, "ωB97M-V on a cluster": 8.5}, "spread_in_decades": 1.4}, {"celsius": 800, "log10_per_second": {"r²SCAN+rVV10": 10.4, "CCSD(T) on a cluster": 9.6, "HSE06-D3(BJ)": 10.2, "rev-vdW-DF2": 10.4, "RPBE": 10.5, "ωB97M-V on a cluster": 9.3}, "spread_in_decades": 1.1}, {"celsius": 1000, "log10_per_second": {"r²SCAN+rVV10": 10.7, "CCSD(T) on a cluster": 10.1, "HSE06-D3(BJ)": 10.6, "rev-vdW-DF2": 10.8, "RPBE": 10.8, "ωB97M-V on a cluster": 9.8}, "spread_in_decades": 1.0}]}, {"of": "Backwards from the path's end over the saddle.", "rates": [{"celsius": 400, "log10_per_second": {"r²SCAN+rVV10": -1.6, "CCSD(T) on a cluster": -3.2, "HSE06-D3(BJ)": -1.5, "rev-vdW-DF2": -0.7, "RPBE": -0.9, "ωB97M-V on a cluster": -4.0}, "spread_in_decades": 3.3}, {"celsius": 600, "log10_per_second": {"r²SCAN+rVV10": 1.7, "CCSD(T) on a cluster": 0.5, "HSE06-D3(BJ)": 1.8, "rev-vdW-DF2": 2.4, "RPBE": 2.3, "ωB97M-V on a cluster": -0.1}, "spread_in_decades": 2.5}, {"celsius": 800, "log10_per_second": {"r²SCAN+rVV10": 3.8, "CCSD(T) on a cluster": 2.8, "HSE06-D3(BJ)": 3.9, "rev-vdW-DF2": 4.4, "RPBE": 4.3, "ωB97M-V on a cluster": 2.3}, "spread_in_decades": 2.1}, {"celsius": 1000, "log10_per_second": {"r²SCAN+rVV10": 5.2, "CCSD(T) on a cluster": 4.4, "HSE06-D3(BJ)": 5.3, "rev-vdW-DF2": 5.7, "RPBE": 5.6, "ωB97M-V on a cluster": 4.0}, "spread_in_decades": 1.7}]}]}, "states": {"about": "All of these are r²SCAN+rVV10's, unless a key names another method. An atom's number is its place in the cell, and a bonded neighbour is any atom within about 1.3 times the sum of the covalent radii, which at a saddle can be a mere contact. Energies count from the surface before the step, with any arriving gas far away. An imaginary wavenumber is from DFT's curvature along a direction that the optimiser's model gave, so its size is a lower limit. Stiff vibrations are the harmonic ones above 1300 cm⁻¹, of the atoms around the reacting bonds alone. Bader's charges are left out where their basins were doubtful, and on a slab with covalent bonds between like atoms, where their signs can mislead. Löwdin's are on another scale, and are too positive by the electrons that their orbitals miss, as their mean shows. Atoms' moments are Hirshfeld's. A slab's gap and edges are those of the whole thin slab at its k-points, surface states and underside included, so they aren't the material's own. Those points omit Γ, so they can overstate even the slab's gap, and serve only to compare states. Where a molecule has no bound empty level, its LUMO is a state of its box. The dipole is the whole cell's, and is positive where its positive end is on top.", "in_order": [{"state": "the surface before the step", "is": "a minimum", "bonded_neighbours_Å": {"Si3": "Si4 2.25, Si27 2.40, Si31 2.41", "Si4": "Si3 2.25, Si32 2.42, Si28 2.43"}, "loewdin_charges_e": {"Si3": 0.1, "Si4": -0.06, "mean of all atoms": 0.04}, "moments_muB": {"cell": 0.0, "Si4": -0.17, "Si3": 0.15}, "gap_eV": {"r²SCAN+rVV10": 0.88, "HSE06-D3(BJ)": 1.2}, "band_edges_from_the_vacuum_eV": {"r²SCAN+rVV10": {"highest_filled": -4.82, "lowest_empty": -3.94}, "HSE06-D3(BJ)": {"highest_filled": -4.94, "lowest_empty": -3.75}}, "dipole_e_Å": 0.43}, {"state": "the arriving gas", "is": "a molecule of PH₃", "lengths_Å": {"P295–H296": 1.42}, "stiff_vibrations_per_cm": [2395, 2403, 2405], "bonded_neighbours_Å": {"P295": "H296 1.42, H297 1.42, H298 1.42", "H296": "P295 1.42"}, "loewdin_charges_e": {"P295": 0.06, "H296": 0.04, "mean of all atoms": 0.05}, "homo_lumo_gap_eV": {"r²SCAN+rVV10": 6.77, "HSE06-D3(BJ)": 6.92}}, {"state": "the path's start", "is": "a minimum", "energy_eV": -0.92, "lengths_Å": {"P295–Si4": 2.3, "H296–Si3": 3.77, "P295–H296": 1.41}, "stiff_vibrations_per_cm": [2402, 2459, 2473], "bonded_neighbours_Å": {"Si3": "Si4 2.40, Si31 2.48, Si27 2.49", "Si4": "P295 2.30, Si3 2.40, Si28 2.45, Si32 2.46", "P295": "H296 1.41, H298 1.41, H297 1.41, Si4 2.30", "H296": "P295 1.41"}, "loewdin_charges_e": {"Si3": -0.24, "Si4": 0.11, "P295": 0.47, "H296": 0.08, "mean of all atoms": 0.04}, "gap_eV": {"r²SCAN+rVV10": 0.95, "HSE06-D3(BJ)": 1.32}, "dipole_e_Å": 1.01}, {"state": "the saddle", "is": "a saddle", "energy_eV": -0.38, "lengths_Å": {"P295–Si4": 2.29, "H296–Si3": 2.17, "P295–H296": 1.53}, "angles_deg": {"H296–P295–Si4": 89, "P295–H296–Si3": 112}, "imaginary_wavenumber_per_cm": 871, "stiff_vibrations_per_cm": [1671, 2250, 2472], "bonded_neighbours_Å": {"Si3": "Si4 2.42, Si27 2.47, Si31 2.47", "Si4": "P295 2.29, Si3 2.42, Si28 2.42, Si32 2.45", "P295": "H298 1.41, H297 1.43, H296 1.53, Si4 2.29", "H296": "P295 1.53"}, "loewdin_charges_e": {"Si3": -0.18, "Si4": 0.1, "P295": 0.3, "H296": 0.07, "mean of all atoms": 0.04}, "gap_eV": {"r²SCAN+rVV10": 1.02, "HSE06-D3(BJ)": 1.39}, "dipole_e_Å": 0.86}, {"state": "the path's end", "is": "a minimum", "energy_eV": -2.35, "lengths_Å": {"P295–Si4": 2.27, "H296–Si3": 1.5, "P295–H296": 3.66}, "stiff_vibrations_per_cm": [2145, 2364, 2380], "bonded_neighbours_Å": {"Si3": "H296 1.50, Si4 2.43, Si27 2.44, Si31 2.45", "Si4": "P295 2.27, Si3 2.43, Si28 2.44, Si32 2.46", "P295": "H298 1.42, H297 1.42, Si4 2.27", "H296": "Si3 1.50"}, "loewdin_charges_e": {"Si3": 0.16, "Si4": 0.15, "P295": -0.01, "H296": -0.04, "mean of all atoms": 0.04}, "gap_eV": {"r²SCAN+rVV10": 1.42, "HSE06-D3(BJ)": 1.85}, "dipole_e_Å": 0.43}]}, "structures": {"about": "Positions in Å of the reacting groups and the atoms that hold them, with the vacuum along +z. The slab is periodic in its plane, so two bonded atoms may be printed a cell apart. The minima and saddles are r²SCAN+rVV10's.", "the path's start": "Si3 8.27 15.06 15.15; Si4 10.62 15.08 14.67; Si27 7.76 13.18 13.60; Si28 11.47 13.08 13.54; Si31 7.81 17.11 13.84; Si32 11.41 17.24 13.77; P295 11.38 15.18 16.83; H296 10.90 16.28 17.57; H297 12.77 15.25 17.08; H298 11.00 14.10 17.65", "the saddle": "Si3 8.32 15.06 15.06; Si4 10.72 15.08 14.72; Si27 7.74 13.16 13.59; Si28 11.48 13.10 13.55; Si31 7.81 17.14 13.83; Si32 11.43 17.23 13.78; P295 10.73 15.25 17.00; H296 9.24 15.60 16.95; H297 11.85 15.70 17.76; H298 10.59 13.95 17.52", "the path's end": "Si3 8.40 15.07 14.90; Si4 10.83 15.07 14.91; Si27 7.75 13.13 13.57; Si28 11.47 13.13 13.56; Si31 7.80 17.18 13.80; Si32 11.41 17.18 13.79; P295 11.50 15.31 17.07; H296 7.93 15.07 16.32; H297 12.89 15.20 16.76; H298 11.38 13.93 17.40"}, "run_times": ["relaxations with the learned potential PET-MAD and D3(BJ) (294 atoms): 118 s on 8 vCPUs (AMD EPYC).", "search for the step's paths with the learned potential PET-MAD and D3(BJ) (298 atoms): 8,214 s on 16 vCPUs (AMD EPYC).", "r²SCAN+rVV10 relaxation in our DFT code, with the learned potential PET-MAD choosing the steps, 4 runs (294 to 298 atoms): 231 to 777 s each on 16 vCPUs (AMD EPYC).", "a run of our DFT code that needed more memory, 11 runs (294 to 298 atoms): 280 to 1,765 s each on 16 vCPUs (AMD EPYC, Intel Xeon).", "r²SCAN+rVV10 single point in our DFT code, with a search for lower electronic states, 8 runs (294 to 298 atoms): 219 to 1,498 s each on 32 vCPUs (AMD EPYC, Intel Xeon).", "r²SCAN+rVV10 relaxation of a molecule in our DFT code, with the learned potential PET-MAD choosing the steps, 2 runs (4 atoms): 12 to 22 s each on 8 vCPUs (AMD EPYC).", "r²SCAN+rVV10 single point of a molecule in our DFT code, with a search for lower electronic states (4 atoms): 16 s on 8 vCPUs (AMD EPYC).", "r²SCAN+rVV10 search for saddles and their ends in our DFT code, with the learned potential PET-MAD choosing the steps (298 atoms): 6,138 s on 16 vCPUs (AMD EPYC).", "r²SCAN+rVV10 relaxation in our DFT code, with the learned potential PET-MAD choosing the steps (298 atoms): 1,169 s on 32 vCPUs (AMD EPYC).", "rev-vdW-DF2 single point of a molecule in our DFT code, with a search for lower electronic states (4 atoms): 9 s on 8 vCPUs (AMD EPYC).", "RPBE single point of a molecule in our DFT code, with a search for lower electronic states (4 atoms): 6 s on 8 vCPUs (AMD EPYC).", "HSE06-D3(BJ) single point of a molecule in our DFT code, with a search for lower electronic states (4 atoms): 10 s on 8 vCPUs (AMD EPYC).", "rev-vdW-DF2 single point in our DFT code, with a search for lower electronic states (294 atoms): 308 s on 32 vCPUs (AMD EPYC).", "RPBE single point in our DFT code, with a search for lower electronic states (294 atoms): 599 s on 16 vCPUs (Intel Xeon).", "HSE06-D3(BJ) single point in our DFT code, with a search for lower electronic states (294 atoms): 80 s on one H100.", "rev-vdW-DF2 single points on 3 structures in our DFT code, with a search for lower electronic states (298 atoms): 584 s on 32 vCPUs (Intel Xeon).", "RPBE single points on 3 structures in our DFT code, with a search for lower electronic states (298 atoms): 806 s on 16 vCPUs (Intel Xeon).", "HSE06-D3(BJ) single points on 3 structures in our DFT code, with a search for lower electronic states (298 atoms): 134 s on one H200.", "r²SCAN+rVV10 force constants by finite differences in our DFT code, 4 runs (294 to 298 atoms): 1,394 to 3,127 s each on 16 vCPUs (AMD EPYC).", "r²SCAN+rVV10 force constants by finite differences in our DFT code (4 atoms): 36 s on 8 vCPUs (AMD EPYC).", "single points of a molecule or a capped cluster in HSE06-D3(BJ), ωB97M-V, r²SCAN+rVV10, in a triple-zeta basis, in our DFT code, 5 runs (4 to 25 atoms): 3 to 44 s each on 8 vCPUs (AMD EPYC).", "CCSD(T) of a molecule or a capped cluster in a triple-zeta basis, with MP2 in a quadruple-zeta one, in our DFT code, 4 runs (21 to 25 atoms): 117 to 204 s each on 32 vCPUs (AMD EPYC, Intel Xeon).", "CCSD(T) of a molecule or a capped cluster in a triple-zeta basis, with MP2 in a quadruple-zeta one, in our DFT code (4 atoms): 3 s on 8 vCPUs (AMD EPYC)."]}